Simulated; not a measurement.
{"formula": "Ni3Rh3Ir2", "space_group": "C2/m", "property": "magnetic ground state among collinear orders", "method": {"name": "r²SCAN", "program": "dft", "known_error": "On metals of V to Ni other than oxides and halides in our tests, it told rightly whether a magnet has a net moment or is an antiferromagnet in 82 of 96, made strong magnets' net moments 14% too large on average, and gave moments to 13 of 22 that have no magnetic order. Its competing phases and elements may have used any of our builds. Put on one zero, their energies agreed within 0.13 meV per atom in nine of ten, but about one magnetic run in fifty ended in another state."}, "notes": ["The moments are spins alone, and a site's is that within a sphere whose radius is about 0.4 of its atom's shortest bond.", "A label such as Ni1 counts that element's sites, in the structure's order.", "The values with spin–orbit coupling rest on a further run, with no atom moved and the spins started along c. All the others leave it out.", "Moments that are too large can reverse the polarisation's sign, as they do in iron.", "In our tests r²SCAN made most magnetic metals' net moments too large, a few by over half. A weak moment can be several times too large, and even a large one may not be real."], "caution": "Some of these results are doubtful; see the notes after them.", "values": {"magnetic_order": "ferromagnetic", "kind_of_order_is_decided_in_this_method": true, "net_moment_μB_per_formula_unit": 3.59, "magnetisation_T": 0.41, "site_moments_μB": {"Ni1": 0.65, "Ni2": 0.81, "Rh1": 0.47, "Rh2": 0.29, "Ir": 0.24}, "spin_polarisation_at_fermi_level_percent": -4, "with_spin_orbit": {"sizes_of_spin_moments_μB": {"Ni": {"from": 0.65, "to": 0.8}, "Rh": {"from": 0.3, "to": 0.49}, "Ir": 0.22}, "net_spin_moment_μB_per_formula_unit": 3.57}, "without_it_on_the_same_k_points": {"sizes_of_spin_moments_μB": {"Ni": {"from": 0.65, "to": 0.82}, "Rh": {"from": 0.3, "to": 0.49}, "Ir": 0.24}, "net_spin_moment_μB_per_formula_unit": 3.65}, "list_of_orders": [{"order": "parallel spins", "energy_meV_per_magnetic_atom": 0}, {"order": "no moments", "energy_meV_per_magnetic_atom": 32}]}, "structure": {"cell": {"a": 5.245, "b": 10.442, "c": 4.558, "beta": 124.64}, "sites": [["Ni", "2a", 0, 0, 0], ["Ni", "4h", 0, 0.3787, 0.5], ["Rh", "2b", 0, 0.5, 0], ["Rh", "4h", 0, 0.1268, 0.5], ["Ir", "4g", 0, 0.2462, 0]], "relaxed_in": "r²SCAN", "starting_structure": "a calculated one from the Alexandria database"}, "ground_state": {"method": "r²SCAN", "program": "dft", "energy_above_hull_meV_per_atom": 51}, "notes_on_the_results": {"notes": ["By their coarse meshes of k-points, the list's energies can be several meV off.", "The polarisation is averaged over about 0.1 eV, and is negative since it favours the minority spin.", "This is the lowest state found from 11 collinear starts. The list's distances and energies, per magnetic atom, are from rougher runs with fewer k-points, on the structure relaxed from parallel spins. With the two compared states relaxed and with the full k-points, the best other state lies 26 meV per magnetic atom higher. The atoms that count as magnetic here are all of the Ni and 1/3 of the Rh."]}}